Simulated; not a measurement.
{"formula": "Ta6Mo2Rh", "space_group": "C2/m", "property": "electric field gradients and quadrupole couplings", "method": {"name": "r²SCAN", "program": "dft", "known_error": "In our tests on 74 crystals, 83 quadrupole couplings of various elements lay typically 10% from the measured ones, and within 25% four times in five, though small ones can be far off."}, "notes": ["The gradients are for atoms at rest. Vzz is the tensor's principal value of largest size. A coupling is the size of eQVzz/h, for the isotope's tabulated quadrupole moment Q (Stone, IAEA, INDC(NDS)-0833, 2021). A site's number counts its element's sites in the structure's order.", "Spin–orbit coupling is left out, which can move the gradients at and beside Ta. In our tests it moved some heavy elements' by next to nothing, and Bi's in Bi₂Se₃ by over half."], "caution": "Some of these results are doubtful; see the notes after them.", "values": {"sites": {"Ta1": {"Vzz_1e21_V_per_m2": 11.6, "asymmetry": 0.29, "isotope": "181Ta", "quadrupole_coupling_size_MHz": 887, "highest_NQR_line_MHz": 189}, "Ta2": {"Vzz_1e21_V_per_m2": -0.35, "asymmetry": 0.82, "isotope": "181Ta", "quadrupole_coupling_size_MHz": 26.5, "highest_NQR_line_MHz": 5.27}, "Ta3": {"Vzz_1e21_V_per_m2": 1.3, "asymmetry": 0.52, "isotope": "181Ta", "quadrupole_coupling_size_MHz": 99.9, "highest_NQR_line_MHz": 20.8}, "Mo": {"Vzz_1e21_V_per_m2": -4.76, "asymmetry": 0.21, "Vzz_axis": "at 54° to its shortest bond (to Ta)", "isotope": "95Mo", "quadrupole_coupling_size_MHz": 2.53, "highest_NQR_line_MHz": 0.754}, "Rh": {"Vzz_1e21_V_per_m2": 3.48, "asymmetry": 0.2}}}, "structure": {"cell": {"a": 13.395, "b": 4.532, "c": 5.433, "beta": 112.78}, "sites": [["Ta", "4i", 0.1148, 0, 0.5504], ["Ta", "4i", 0.2225, 0, 0.1235], ["Ta", "4i", 0.4469, 0, 0.2173], ["Mo", "4i", 0.3358, 0, 0.6708], ["Rh", "2a", 0, 0, 0]], "relaxed_in": "r²SCAN", "starting_structure": "a guess, made by putting other elements into another crystal's structure, and relaxing or resizing it with learned potentials"}, "ground_state": {"method": "r²SCAN", "program": "dft", "energy_above_hull_meV_per_atom": 0, "magnetic_order": "none"}, "notes_on_the_results": {"notes": ["By Löwdin's projections, Mo's d orbitals hold 5.51 electrons, and dxy + dx²−y² − (dxz + dyz)/2 − dz² is +0.02, with z along the axis of Vzz. These counts move charge from anions to cations, so they compare only between sites with like neighbours, and to about 0.03 electron. A positive imbalance makes Vzz more positive, but uneven p orbitals, which aren't counted, often outweigh it.", "At Ta1, Ta2, Ta3 and Rh, a coarser mesh of k-points may change the gradient by up to a quarter, or by 0.04 × 10²¹ V/m² where it is small.", "Where the asymmetry is near 1, Vzz's sign and axis say little."]}, "run_times": {"this_property": ["r²SCAN single point with electric field gradients, 2 runs (9 atoms): 24 s (1,296 k-points) and 32 s (2,808 k-points) on 16 vCPUs (AMD EPYC).", "r²SCAN single point (9 atoms, 576 k-points): 9 s on 16 vCPUs (AMD EPYC).", "Together these used 17 vCPU-minutes."]}}